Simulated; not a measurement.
{"formula": "UIClF", "space_group": "R3m", "property": "effective masses", "method": {"name": "r²SCAN+rVV10 without spin–orbit coupling or phonons, as the bare bands' conductivity masses, averaged over each edge's carriers at 300 K", "program": "The DFT code and BoltzTraP2 26.3.1", "known_error": "We have no test on magnets or on bands as narrow as its holes', whose masses depend strongly on the functional, and whose real carriers often hop as small polarons."}, "notes": ["A carrier's mass is the harmonic mean over directions.", "The distance to the next band is the least at one k-point, among the states within 0.1 eV of the edge.", "The masses are averaged over magnetic domains.", "The moments are held in their order, which a real crystal may have lost at 300 K. Another order, even of nearly the same energy, can halve or double a heavy mass.", "Values are capped at 50 mₑ. A heavier mass is only rough, and the interpolation's noise can make it far too light.", "The magnetic cell is 4 times as large as the crystal's primitive cell. That folds the bands, so the next band can be the same one, brought from another wavevector.", "In reality an actinide's 5f bands are much changed by spin–orbit coupling and by correlation, which are left out, so the figures for any edge that is made of them are only a rough guide.", "The remaining notes are on the crystal's structure and ground state.", "A partly filled 5f shell has several states in r²SCAN, and a calculation can end in one that is up to 0.1 eV per atom above the lowest, with another gap and another ranking of the magnetic orders.", "The ground state's moments on uranium are the spins alone, without the orbital moments that spin–orbit coupling brings. The real moments on uranium, and their order, may be quite different, or they may vanish.", "r²SCAN puts the filled 5f levels of uranium too high and the empty ones too low, so the real gap may be much wider than r²SCAN's, as it was by 1.5 to 2 eV in our tests of three dioxides.", "With spin–orbit coupling a gap in r²SCAN+rVV10 is usually too narrow, so it needn't be nearer the real one than the gap without.", "r²SCAN+rVV10 can choose the wrong magnetic order, or give one to a crystal that really has none."], "caution": "Some of these results are doubtful; see the notes after them.", "structure": {"cell": {"a": 4.2, "c": 21.166}, "sites": [["U", "3a", 0, 0, 0], ["I", "3a", 0, 0, 0.4387], ["Cl", "3a", 0, 0, 0.2532], ["F", "3a", 0, 0, 0.6652]], "relaxed_in": "r²SCAN+rVV10", "starting_structure": "a calculated one from the Alexandria database"}, "values": {"electron_mass_mₑ": 2.0, "electron_masses_by_direction_mₑ": {"in the ab plane": 1.5, "along c": 7.5}, "electron_density_of_states_mass_mₑ": 1.9, "effective_density_of_conduction_states_at_300_K_per_cm3": 6.5e+19, "distance_to_the_next_conduction_band_of_its_spin_eV": 0.09, "hole_mass_mₑ": "over 50", "hole_masses_by_direction_mₑ": {"in the ab plane": "over 50", "along c": "over 50"}, "hole_density_of_states_mass_mₑ": 33, "effective_density_of_valence_states_at_300_K_per_cm3": 4.7e+21, "distance_to_the_next_valence_band_of_its_spin_eV": 0.0}, "ground_state": {"method": "r²SCAN+rVV10", "program": "dft", "energy_above_hull_meV_per_atom": 10, "magnetic_order": "antiferromagnetic"}, "notes_on_the_results": {"notes": ["Holes: 100 mₑ in the ab plane and 430 along c, with a harmonic mean of 140. Their density-of-states mass, with all bands and valleys, is 32.6 mₑ. At the edge's own wavevector, the next band of its spin lies 0.03 eV lower. Among the states within 0.1 eV of the edge, that vertical distance falls to zero.", "The gap of these bands, 1.35 eV, is well under HSE06's, 2.67, so their edges may be other states than the real ones, or have other shapes."]}, "run_times": {"this_property": ["r²SCAN+rVV10 single point with band energies, 6 runs (16 atoms, 128 k-points, spin-polarised): from 3.4 min (bands at 1 k-point) to 8.0 min (bands at 320 k-points) on 16 vCPUs, summing to 33 min.", "BoltzTraP2, band interpolation and Boltzmann transport (16 atoms, 24 bands, 211 irreducible k-points): 4 s on 4 vCPUs (AMD EPYC).", "Together these used 8.8 vCPU-hours."]}}